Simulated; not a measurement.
{"formula": "In2Te3", "space_group": "I4_1md", "property": "point defect", "of": {"defect": "F on Te's site", "site": ["Te", "8b", 0, 0.2385, 0.2251]}, "method": {"name": "DD-RSH-CAM supercell at one k-point, with the atoms held where r²SCAN+rVV10 left them after a search in PBEsol, and corrected for its size", "program": "VASP 6.6.1, with our DFT code for the band gap and the permittivities, and pydefect 0.10.1 for the correction", "known_error": "Seventeen donors' levels were 0.19 eV from measured ones on average, but the six deeper than 0.1 eV were 0.4 off and the worst 1.7."}, "notes": ["Charges from +1 to −1 were calculated, in a supercell of 50 atoms whose images lie 12.4 Å apart. There, at one mean-value k-point, away from Γ, VASP relaxed 13 defect structures with PBEsol, and then, with r²SCAN+rVV10, the best at each charge that the defect held. A relaxation stops, often at its first step in the second functional, once it is predicted to gain under 4 meV more in the first or 8 meV in the second, and that gain is counted. One that runs out of steps may have up to 50 meV left. The size correction (after Kumagai and Oba) uses a static permittivity of 8.1 to 9.8 by axis. Of two sites it is on the one that is lowest at a charge of +1, by 0.16 eV in PBEsol. Its other charges were started only there, and on another site its levels may differ.", "VASP then ran DD-RSH-CAM on four of the defect's structures and on the perfect cell, with the atoms held. Those are the states that were stable in r²SCAN or might become so, and the hybrid hasn't tested any other charge. The valence-band top is the perfect cell's highest level, moved by r²SCAN's step from its k-point to the true top, and the gap of 2.3 eV is DD-RSH-CAM's by our DFT code. These values leave out spin–orbit coupling, which narrows the ground state's gap by 0.21 eV. DD-RSH-CAM's share of exact exchange falls from 100% at short range to 15% at long range, which is the inverse of the crystal's electronic permittivity, and is half way between at 0.4 Å.", "Only the nearest neighbours are listed, so longer bonds may be left out.", "The remaining notes are on the crystal's structure and ground state.", "The gap in r²SCAN+rVV10 is typically 20 to 30% too narrow, by our tests.", "With spin–orbit coupling a gap in r²SCAN+rVV10 is usually too narrow, so it needn't be nearer the real one than the gap without."], "caution": "The crystal's structure or ground state is in some doubt; see the notes after the results.", "values": {"host_band_gap_eV": 2.31, "stable_charges": [1, -1], "transition_levels": [{"charges": "+1/-1", "above_valence_band_eV": 1.2, "below_conduction_band_eV": 1.11}]}, "structure": {"cell": {"a": 8.071, "c": 12.424}, "sites": [["In", "8b", 0, 0.2342, 0], ["Te", "4a", 0, 0, 0.6119], ["Te", "8b", 0, 0.2385, 0.2251]], "relaxed_in": "r²SCAN+rVV10", "starting_structure": "a calculated one from the Alexandria database"}, "ground_state": {"method": "r²SCAN+rVV10", "program": "our DFT code", "energy_above_hull_meV_per_atom": 39, "magnetic_order": "none"}, "notes_on_the_results": {"notes": ["As the Fermi level rises through the gap, the defect's charge goes from +1 to −1. (+1/−1) lies 1.20 eV above the valence-band top and 1.11 eV below the conduction-band bottom. It takes more than one electron at once (negative U), and there the charge 0 lies 0.29 eV higher.", "Counting from the valence-band top, the study from r²SCAN+rVV10's energies, in HSE06's gap of 1.9 eV, has (+1/−1) at 0.84 eV. That puts (+1/−1) 1.08 eV below HSE06's conduction-band bottom.", "At a charge of +1, it has 2 In at 2.16 Å, where Te had 3 In at 2.80 to 2.85 Å (of which 1 In is now 3.83 Å away), and lies 1.3 Å off the site, and one In atom has moved 0.9 Å away from the defect's site. At a charge of −1, it has 2 In at 2.10 to 2.31 Å, where Te had 3 In at 2.80 to 2.85 Å (of which 1 In is now 3.34 Å away), and lies 1.5 Å off the site, and 2 In atoms have moved 0.7 to 0.8 Å off their sites.", "The remaining notes are on the crystal's structure and ground state.", "The crystal lies 39 meV per atom above another structure of this formula, one from our own calculations in space group Cc."]}, "run_times": {"this_property": ["Our DFT code, r²SCAN DFPT permittivity and Born charges with their ground state (10 atoms, 75 k-points, further k-points of its own for the field's response): 66 s on 16 vCPUs (AMD EPYC).", "Our DFT code, RPA@r²SCAN dielectric matrix at one q-point with its ground state (10 atoms, 1 k-point, 1,688 empty bands, 150 eV screening cutoff): 46 s on 16 vCPUs (Intel Xeon).", "Our DFT code, DD-RSH-CAM single point (10 atoms, 75 k-points): 1.9 min on 16 vCPUs (AMD EPYC).", "Our DFT code, DD-RSH-CAM's screened stand-in single point with band energies (10 atoms, 75 k-points, bands at 1 k-point): 3.0 min on 16 vCPUs (AMD EPYC).", "Our DFT code, r²SCAN single point, 2 runs (10 atoms): 11 s (3×3×3 k-mesh) and 19 s (5×5×5 k-mesh) on 4 vCPUs (AMD EPYC).", "Our DFT code, r²SCAN single point with band energies, 2 runs (10 atoms, 3×3×3 k-mesh): 14 s (bands at 8 k-points) and 30 s (bands at 37 k-points) on 4 vCPUs (AMD EPYC).", "Our DFT code, HSE06 single point with band energies (10 atoms, 3×3×3 k-mesh, bands at 1 k-point): 50 s on 16 vCPUs (AMD EPYC).", "Our DFT code, r²SCAN single point with band energies (10 atoms, 75 k-points, bands at 4 k-points): 13 s on 4 vCPUs (AMD EPYC).", "Our DFT code, r²SCAN DFPT Γ-point phonons, permittivity and Born charges with their ground state (10 atoms, 75 k-points, further k-points of its own for the field's response): 72 s on 16 vCPUs (AMD EPYC).", "pydefect, finite-size charge corrections, 16 runs: 2 to 5 s each on 4 vCPUs, summing to 45 s.", "Its runs, timed or not, include those on the perfect crystal, and the semilocal search for the defect's structures."]}}